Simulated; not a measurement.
{"formula": "Ba2AuBi", "space_group": "Fm-3m", "property": "orbital make-up of the electronic states", "method": {"name": "r²SCAN+rVV10, with Löwdin's projections of the states", "program": "our DFT code", "known_error": "In our tests on 61 crystals, our DFT code and VASP agreed within 0.05 eV on a centre and 1 point on a share nine times in ten, but another choice of orbitals often changes a share by 10 to 60% of itself, and typically moves a centre by 0.1 eV, or by 0.3 for an early metal's d and 0.7 for a metal's p."}, "notes": ["Our DFT code projects the states on free atoms' orbitals, made orthogonal by Löwdin's method, and our own script averages over energy, so counts and shares are approximate.", "A shell's centre is the mean energy of the middle 80% of its filled states, over all its element's atoms, and its marks are the means around their 10% and 90% points. Its count includes its share of the bonds, so a formally empty shell has one too.", "Energies are from the valence-band top, and states are counted down to −12 eV, or −17 for Ba 5p, Bi 6s and Bi 6p. A shell may have gaps between its marks, so its centre is a mean and needn't be a level. Weight in a distant band can pull a mark far out, and the centre too.", "The shares of the highest filled and the lowest empty state are means over any states that are degenerate with them. Those within 0.3 eV can differ, since a flatter band nearby can outweigh that state.", "The rest of the states lies in shells that aren't named, such as most elements' outer s, or in no orbital, as between the atoms. Most metals' empty p shells aren't projected on, so their neighbours' counts and shares take in part of that weight.", "The empty d shell of Ba is projected on for the shares, and not for the counts.", "The d shell of Ba is wide enough to take in part of the neighbours' states, so its weight in the filled states can be too high.", "These states are calculated without spin–orbit coupling, which would split Au 5d, Ba 5p and Bi 6p.", "The remaining notes are on the crystal's structure and ground state.", "Without spin–orbit coupling, the gap in r²SCAN+rVV10 of a compound of Pb, Bi or Po can be far wider than the real one, as it is in PbTe and Bi₂Te₃.", "With spin–orbit coupling a gap in r²SCAN+rVV10 is usually too narrow, so it needn't be nearer the real one than the gap without."], "values": {"filled_shells": {"Ba 5p": {"electrons_per_atom": 6.0, "centre_eV": -13.75, "lower_mark_eV": -14.1, "upper_mark_eV": -13.5}, "Au 5d": {"electrons_per_atom": 9.9, "centre_eV": -3.62, "lower_mark_eV": -3.7, "upper_mark_eV": -3.5}, "Bi 6s": {"electrons_per_atom": 1.8, "centre_eV": -9.74, "lower_mark_eV": -10.4, "upper_mark_eV": -9.6}, "Bi 6p": {"electrons_per_atom": 4.8, "centre_eV": -1.14, "lower_mark_eV": -2.8, "upper_mark_eV": -0.6}}, "shares_within_0.3_eV_of_the_valence_band_top_percent": {"Bi 6p": 55, "Ba 5d": 19, "Au 5d": 2, "Bi 6s": 1, "the rest": 24}, "shares_within_0.3_eV_of_the_conduction_band_bottom_percent": {"Ba 5d": 69, "Bi 6s": 8, "Bi 6p": 4, "Au 5d": 1, "the rest": 18}, "shares_of_the_highest_filled_state_percent": {"Bi 6p": 62, "Ba 5d": 11, "Au 5d": 2, "the rest": 24}, "shares_of_the_lowest_empty_state_percent": {"Ba 5d": 72, "Bi 6s": 10, "the rest": 18}}, "structure": {"cell": {"a": 8.279}, "sites": [["Ba", "8c", 0.25, 0.25, 0.25], ["Au", "4a", 0, 0, 0], ["Bi", "4b", 0.5, 0.5, 0.5]], "relaxed_in": "r²SCAN+rVV10", "starting_structure": "a calculated one from the Materials Project"}, "ground_state": {"method": "r²SCAN+rVV10", "program": "our DFT code", "energy_above_hull_meV_per_atom": 24, "magnetic_order": "none"}, "notes_on_the_results": {"notes": ["The highest energy at which Ba 5p holds most of the states is −13.39 eV, and the next band begins 3.30 eV above that."]}, "run_times": {"this_property": ["Our DFT code, r²SCAN+rVV10 single point with density of states, 2 runs (4 atoms, 6×6×6 k-mesh, 12×12×12 k-mesh for the density of states): 14 to 15 s each on 4 vCPUs (AMD EPYC).", "Of these, the runs added for the analysis of the shells (methods run: r²SCAN+rVV10) used 56 vCPU-seconds.", "Of these, the runs added for the analysis of the band edges (methods run: r²SCAN+rVV10) used 60 vCPU-seconds.", "A calculation may also rest on runs that weren't added for it."]}}